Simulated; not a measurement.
{"formula": "NaNO2", "space_group": "Imm2", "property": "a first look at the mean thermal expansion and, from orthorhombic up, each axis's", "method": {"name": "quasi-harmonic phonons in a learned potential, starting from the crystal as relaxed in r²SCAN", "program": "the learned potential PET-MAD", "settings": {"potential": "PET-MAD"}, "run_in": "PET-MAD", "by_quantity": ["bulk modulus: PET-MAD, Reuss's bound at 300 K, on a structure that the potential relaxed and DFT didn't", "Grüneisen parameter: PET-MAD, quasi-harmonic to first order, on a structure that the potential relaxed and DFT didn't, at 300 K", "heat capacity: PET-MAD, quasi-harmonic to first order, at constant pressure, on a structure that the potential relaxed and DFT didn't, at 300 K", "linear thermal expansion: PET-MAD, quasi-harmonic to first order, on a structure that the potential relaxed and DFT didn't, at 300 K; a mean over directions"], "in_general": "The potential, not DFT, relaxes the crystal, whose phonons are calculated with it pulled and pushed. Grüneisen's relation gives the expansion, at the volume of 0 K. A potential's phonons can change erratically with strain. Which axis expands most is often wrong. The potential gives the forces and stresses. Our own scripts relax the crystal and take its compliance and force constants by finite differences, phonopy interpolates those, and the scripts sum over the modes.", "caveats": ["This first-order formula was chosen here over the full quasi-harmonic one because it matched measured expansions better, and this crystal may have been among those compared."]}, "caution": "Some of these results are doubtful; see the notes after them.", "values": {"mean_linear_thermal_expansion_at_300_K_by_a_learned_potential_in_10⁻⁶/K": 39.6, "mean_linear_thermal_expansion_from_300_to_1000_K_by_a_learned_potential_in_10⁻⁶/K": null, "mean_Grüneisen_parameter_at_300_K_by_a_learned_potential": 1.26, "thermal_pressure_coefficient_at_300_K_by_a_learned_potential_in_MPa/K": 2.96, "Reuss_bulk_modulus_at_300_K_by_a_learned_potential_in_GPa": "22.3 (and 26.4 at 0 K without vibrations)", "heat_capacity_at_constant_pressure_at_300_K_by_a_learned_potential_in_J/(K·mol_of_atoms)": 19.5, "thermal_expansion_along_a_at_300_K_by_a_learned_potential_in_10⁻⁶/K": 74.0, "thermal_expansion_along_b_at_300_K_by_a_learned_potential_in_10⁻⁶/K": 19.5, "thermal_expansion_along_c_at_300_K_by_a_learned_potential_in_10⁻⁶/K": 25.3}, "structure": {"cell": {"a": 3.488, "b": 5.389, "c": 5.514}, "sites": [["Na", "2a", 0, 0, 0], ["N", "2a", 0, 0, 0.4639], ["O", "4d", 0, 0.1959, 0.5875]], "relaxed_in": "r²SCAN", "starting_structure": "a measured one from the Crystallography Open Database"}, "notes_on_the_results": {"notes": ["Thermal expansion, quasi-harmonic to first order, in the learned potential PET-MAD, which learned r²SCAN. The potential itself relaxed the crystal, to 13.00 Å³ per atom, and every value here is for that structure, which DFT didn't relax. The phonons are on a dense mesh, with the crystal pulled and pushed a little. The axes are those of its cell in Imm2, with a = 3.49, b = 5.41 and c = 5.52 Å. The values along them are very unsure: the length of our pulls alone can part two equivalent directions by 10 × 10⁻⁶/K, as it did when hcp Zr was treated as orthorhombic. It leaves out electrons, spins, defects, melting and other changes of phase, and any anharmonicity beyond the modes' shift with strain.", "At 300 K the mean linear coefficient is 39.6 × 10⁻⁶/K: 74.0 along a, 19.5 along b and 25.3 along c. The mean coefficient is 26.6 at 100 K and 37.0 at 200 K. By 400 K its length along an axis has changed by over 1.7%, beyond which this first-order theory isn't trusted. At face value, and if the crystal stays solid, it gives an average of 41.4 from 300 to 1000 K, which isn't counted as a result. The modes and the stiffness are kept as at 0 K, so a real crystal's coefficient usually rises further when hot.", "At 300 K the coefficient is the mean Grüneisen parameter, 1.26, times the heat capacity, 2.35 J/(K cm³), over three times the bulk modulus, 24.9 GPa by Reuss's bound, all at the volume that zero-point motion gives at 0 K. The first two multiply to the thermal pressure coefficient, by which the pressure rises at fixed volume: 2.96 MPa/K.", "The lowest third of the modes, at 115 cm⁻¹ on average and with 62% of their kinetic energy on O, have a Grüneisen parameter of 1.05, and add 14.4 × 10⁻⁶/K to the mean coefficient. For the middle third (184 cm⁻¹, 53% on Na) those are 1.88 and 24.7, and for the highest (919 cm⁻¹, 51% on O) 0.12 and 0.6.", "If the cell were held, the thermal pressure would grow by 3.03 along a, 3.08 along b and 2.72 along c, in MPa/K. The compliances that turn that into strain, at the volume of 0 K, are S₁₁ = 38.5, S₂₂ = 17.3, S₃₃ = 16.7, S₁₂ = −9.49, S₁₃ = −4.84 and S₂₃ = −1.81 per TPa.", "Zero-point motion changes the static crystal's volume by +1.61%, and warming to 300 K by a further +2.50%. That takes the bulk modulus from the static crystal's 26.4 GPa to 22.3. The heat capacity at 300 K is 18.7 J/(K·mol of atoms) at constant volume, and 19.5 at constant pressure."], "on_the_method": {"caveats": ["The phonons are on a dense mesh, with the crystal pulled and pushed a little. The axes are those of its cell in Imm2, with a = 3.49, b = 5.41 and c = 5.52 Å. The values along them are very unsure: the length of our pulls alone can part two equivalent directions by 10 × 10⁻⁶/K, as it did when hcp Zr was treated as orthorhombic. It leaves out electrons, spins, defects, melting and other changes of phase, and any anharmonicity beyond the modes' shift with strain."]}}, "run_times": {"this_calculation": ["The learned potential PET-MAD, relaxation (4 atoms): 11 s on 4 vCPUs (AMD EPYC).", "The learned potential PET-MAD, relaxation, and quasi-harmonic phonons in supercells (4-atom unit cell): 2.5 min on 4 vCPUs (AMD EPYC).", "Together these used 11 vCPU-minutes."]}}